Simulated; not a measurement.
{"reaction": "MoCpEt(CO)3 + H2 → MoCpH(CO)3 + C2H6", "what": "Exchange of Et in tricarbonyl(cyclopentadienyl)(ethyl)molybdenum with H2, in the gas", "ligands": {"Cp": "cyclopentadienyl", "Et": "ethyl", "CO": "carbonyl"}, "about": "Each species is calculated as one uncharged molecule in vacuum, in its lowest form found, whatever its form in a real solid, liquid or vapour. Molecules are chosen to fill series, and some have never been made.", "series": ["Exchange of Et in MoCpEt(CO)3 with a co-reactant, in the gas"], "method": {"program": "The DFT code, in Gaussian basis sets, with all electrons and scalar relativity (X2C).", "structures": "Shapes, conformers and spins were searched with the learned potential OrbMol-v2. The lowest few of each spin were then relaxed in PBE0-D3(BJ), which also gave the harmonic vibrations. That used x2c-TZVPPall on C and H, and the energies' basis on other atoms.", "energies": "Single points on those structures, each with a search for lower electronic states, in x2c-TZVPPall (quadruple zeta from K on) with added diffuse functions, and with no counterpoise correction. Open shells are unrestricted, and so is a singlet where that lowers it. Each species has the spin that is lowest in ωB97M-V, which is the main method. ωB97M(2) is a double hybrid. Its second-order term can fail badly for a partly filled d shell, above all in the first row.", "CCSD(T)": "On restricted Hartree–Fock orbitals, in x2c-TZVPPall, plus MP2's change on going to x2c-QZVPPall with added diffuse functions. Hf to Hg instead have cc-pwCVTZ-PP and cc-pwCVQZ-PP, with core potentials. The valence is correlated, with any shells just under it, and the rest is frozen. It isn't extrapolated to a complete basis.", "thermal_terms": "An ideal gas at 1 bar, of rigid rotors with PBE0-D3(BJ)'s unscaled harmonic vibrations. The entropy of modes under about 100 cm⁻¹ is damped by Grimme's formula. Only one conformer counts, so entropies and free energies of floppy molecules are rough. All the methods share these terms, and the spin–orbit shift.", "charges_and_bond_orders": "Intrinsic charges and spin populations come from the DFT code's own form of intrinsic atomic orbitals, and bond orders are Wiberg–Mayer indices in similar orbitals.", "spin_orbit_coupling": "Its shift is that of self-consistent two-component PBE0, in a triple-zeta basis with spin–orbit core potentials on heavy atoms. A light degenerate radical has its first-order lowering instead, and a free F, Cl or Br atom has its hydride's shift plus that lowering (an atom's from the DFT code's built-in PBE atom)."}, "check_against_measurements": "This reaction counts as unchecked, as the check had too few cases like it. On 30 measured exchange enthalpies (nearly all the mean, per ligand, of replacing all of a centre's halides, methyls or hydrides with HF or water), ωB97M-V is off by a mean of 5 kJ/mol (11%), and passes the marks that were set beforehand.", "check_of_the_search": "Of 139 random reactions that were searched again, with 2.5 times the effort and other random starts, 0 of 263 species and 2 of 32 saddles came out over 4 kJ/mol lower. The largest fall in a barrier was 41 kJ/mol (13%). The reaction enthalpies moved by a mean of 0.1 kJ/mol (0.04%). That leaves out 1 whose repeat hadn't ended.", "products_less_reactants": {"enthalpy_at_298_K_kJ_per_mol": {"ωB97M-V": -95.6, "PBE0-D3(BJ)": -98.5, "r²SCAN-D4": -89.3, "ωB97M(2)": -89.1, "CCSD(T)": -86.2}, "agreement": "The 5 values agree on its sign. They span 12 kJ/mol, or 13% of ωB97M-V's.", "its_parts_kJ_per_mol": {"ωB97M-V electronic energy": -106.3, "spin–orbit shift": 0.0, "PBE0-D3(BJ) zero-point energy": 16.0, "heating to 298 K": -5.3}, "PBE0-D3(BJ)_entropy_at_298_K_J_per_mol_K": 51, "ωB97M-V_Gibbs_energy_at_1_bar_kJ_per_mol": {"298 K": -111, "500 K": -121, "700 K": -129}, "D3(BJ)_dispersion's_part_of_PBE0's_value_kJ_per_mol": 15.9}, "barrier": {"path": "One step, in the reactant's spin, in which one molecule of the co-reactant binds to the centre, and passes a hydrogen to the leaving ligand's donor atom. No other mechanism was searched, and one may be faster. Oxidative addition followed by reductive elimination, a common path on a centre with d electrons to spare, wasn't searched.", "search": "It's the lowest found in 24 tries with the learned potential OrbMol-v2, refined in PBE0-D3(BJ). It was followed downhill to both sides in PBE0-D3(BJ) too. ", "check_against_measurements": "This kind of step is unchecked, as the check had no such case. A check on 9 measured activation energies (of β-hydride elimination from alkyls of B, Al and Ga, and of the decay of SiH4, Si2H6 and GeH4) missed its marks, as only 5 gave a saddle in PBE0. With ωB97M-V added for such saddles, 9 of the same cases give one, and ωB97M-V is off by a mean of 10 kJ/mol (6.3%), and most on Si2H6, whose saddle lies under its products. Its changes between like molecules are 83% off, and too few are clear for a verdict.", "from_the_separate_reactants_to_the_saddle_without_tunnelling": {"enthalpy_at_298_K_kJ_per_mol": {"ωB97M-V": 197.7, "PBE0-D3(BJ)": 181.6, "r²SCAN-D4": 178.0, "ωB97M(2)": 201.2, "CCSD(T)": 198.2}, "agreement": "The 5 values agree on its sign. They span 23 kJ/mol, or 12% of ωB97M-V's.", "its_parts_kJ_per_mol": {"ωB97M-V electronic energy": 196.5, "spin–orbit shift": -0.1, "PBE0-D3(BJ) zero-point energy": 6.2, "heating to 298 K": -5.0}, "PBE0-D3(BJ)_entropy_at_298_K_J_per_mol_K": -101, "ωB97M-V_Gibbs_energy_at_1_bar_kJ_per_mol": {"298 K": 228, "500 K": 250, "700 K": 273}, "D3(BJ)_dispersion's_part_of_PBE0's_value_kJ_per_mol": -6.0}, "saddle_in_PBE0-D3(BJ)": {"imaginary_wavenumber_cm⁻¹": 264, "breaking": [{"bond": "H–H", "length_Å": 0.893, "order": 0.51}, {"bond": "Mo–C", "length_Å": 2.322, "order": 0.59}], "forming": [{"bond": "C–H", "length_Å": 1.68, "order": 0.22}, {"bond": "Mo–H", "length_Å": 1.83, "order": 0.3}], "moving_hydrogen's_intrinsic_charge_e": 0.1, "centre's_intrinsic_charge_e": 0.5, "atoms_Å": "Mo 0.000 0.000 0.000; C -2.315 0.801 1.776; C -1.483 0.921 2.891; C -0.338 1.616 2.493; C -0.479 2.008 1.130; C -1.725 1.485 0.678; H -3.259 0.274 1.743; H -1.630 0.441 3.847; H 0.521 1.836 3.112; H 0.081 2.801 0.657; H -2.252 1.792 -0.213; C -1.220 -1.617 -2.729; C -1.365 -1.411 -1.239; H -2.067 -2.185 -3.126; H -1.174 -0.673 -3.272; H -0.314 -2.176 -2.976; H -2.225 -0.780 -1.003; H -1.517 -2.363 -0.727; C 1.910 0.490 -0.107; O 3.000 0.817 -0.202; C 0.001 -1.173 1.726; O 0.062 -1.891 2.605; C -0.003 1.060 -1.689; O 0.033 1.684 -2.648; H 1.055 -1.421 -0.467; H 0.244 -1.601 -0.794"}}, "rates": {"method": "Transition-state theory for this one path, with no tunnelling or recrossing, for a free precursor molecule in 100 Pa of the co-reactant. It's capped where the step or its reverse would outrun the collisions of hard spheres 5 Å across. Oxidative addition followed by reductive elimination, a common path on a centre with d electrons to spare, wasn't searched. It's the forward rate alone, in the high-pressure limit, so a small molecule at a reactor's pressure can be far slower, and a surface far faster. The rates aren't checked against measurements, and an error of 10 kJ/mol changes one 8-fold at 300 °C. The methods share their entropies, whose error can be tenfold too, and isn't in the spread.", "200 °C": {"log10_of_the_rate_per_s": {"ωB97M-V": -17.3, "PBE0-D3(BJ)": -15.5, "r²SCAN-D4": -15.1, "ωB97M(2)": -17.6, "CCSD(T)": -17.3}, "spread_across_methods_in_powers_of_ten": 2.6, "in_ωB97M-V": {"set_by": "the saddle", "ΔH_kJ_per_mol": 196, "log10_of_the_prefactor_of_exp(−ΔH/RT)_per_s": 4.4}}, "300 °C": {"log10_of_the_rate_per_s": {"ωB97M-V": -13.4, "PBE0-D3(BJ)": -12.0, "r²SCAN-D4": -11.7, "ωB97M(2)": -13.8, "CCSD(T)": -13.5}, "spread_across_methods_in_powers_of_ten": 2.1, "in_ωB97M-V": {"set_by": "the saddle", "ΔH_kJ_per_mol": 196, "log10_of_the_prefactor_of_exp(−ΔH/RT)_per_s": 4.4}}, "400 °C": {"log10_of_the_rate_per_s": {"ωB97M-V": -10.8, "PBE0-D3(BJ)": -9.5, "r²SCAN-D4": -9.2, "ωB97M(2)": -11.0, "CCSD(T)": -10.8}, "spread_across_methods_in_powers_of_ten": 1.8, "in_ωB97M-V": {"set_by": "the saddle", "ΔH_kJ_per_mol": 195, "log10_of_the_prefactor_of_exp(−ΔH/RT)_per_s": 4.4}}}, "species": [{"species": "MoCpEt(CO)3", "name": "tricarbonyl(cyclopentadienyl)(ethyl)molybdenum", "formula": "C10H10MoO3", "spin": "singlet", "spins_tried": ["singlet", "triplet", "quintet"], "starts_relaxed": {"by the learned potential": 46, "by DFT, until clearly higher": 9}, "in_PBE0-D3(BJ)": {"bonds_to_the_centre": [{"ligand": "Cp", "count": 1, "binds": "by 5 of its 5 possible donor atoms", "distances_Å": {"Mo–C": [2.323, 2.323, 2.357, 2.357, 2.377]}, "sum_of_those_bonds'_orders": 1.19, "ligand's_intrinsic_charge_e": -0.24}, {"ligand": "Et", "count": 1, "distances_Å": {"Mo–C": 2.333}, "bond_order": 0.6, "relaxed_force_constant_N_per_m": 120, "ligand's_intrinsic_charge_e": -0.16}, {"ligand": "CO", "count": 3, "distances_Å": {"Mo–C": 1.968}, "bond_order": 0.99, "relaxed_force_constant_N_per_m": 283, "ligand's_intrinsic_charge_e": -0.06}], "angles_degrees": {"C–Mo–C": [72, 79, 106, 131], "C–Mo–Cp": [111, 119, 126]}, "centre's_charge_e": {"intrinsic": 0.58, "Bader": 1.38}, "dipole_moment_D": 3.92, "highest_filled_level_eV": -6.39, "orbital_gap_eV": 5.13, "zero_point_energy_kJ_per_mol": 462.6, "entropy_at_298_K_J_per_mol_K": 500, "strongest_harmonic_infrared_bands_[cm⁻¹,km/mol]": [[517, 72], [595, 75], [828, 74], [2040, 2048], [2115, 693]], "atoms_Å": "Mo 0.000 0.000 0.000; C -0.529 -1.710 1.564; C -1.496 -0.686 1.688; C -2.196 -0.601 0.458; C -1.653 -1.576 -0.424; C -0.619 -2.259 0.264; H 0.176 -2.006 2.325; H -1.678 -0.088 2.567; H -3.015 0.066 0.241; H -1.987 -1.779 -1.429; H -0.018 -3.064 -0.128; C 3.141 0.905 0.933; C 1.979 -0.016 1.236; H 2.870 1.958 1.022; H 3.961 0.724 1.637; H 3.541 0.753 -0.070; H 2.297 -1.057 1.163; H 1.625 0.148 2.255; C 1.478 -0.340 -1.253; O 2.323 -0.592 -1.984; C 0.274 1.817 0.703; O 0.395 2.864 1.151; C -0.537 1.098 -1.543; O -0.852 1.736 -2.441"}}, {"species": "H2", "name": "hydrogen", "formula": "H2", "smiles": "[H][H]", "spin": "singlet"}, {"species": "MoCpH(CO)3", "name": "tricarbonyl(cyclopentadienyl)hydridomolybdenum", "formula": "C8H6MoO3", "spin": "singlet", "spins_tried": ["singlet", "triplet", "quintet"], "starts_relaxed": {"by the learned potential": 38, "by DFT, until clearly higher": 3}, "in_PBE0-D3(BJ)": {"bonds_to_the_centre": [{"ligand": "Cp", "count": 1, "binds": "by 5 of its 5 possible donor atoms", "distances_Å": {"Mo–C": [2.329, 2.334, 2.355, 2.358, 2.377]}, "sum_of_those_bonds'_orders": 1.15, "ligand's_intrinsic_charge_e": -0.25}, {"ligand": "H", "count": 1, "distances_Å": {"Mo–H": 1.7}, "bond_order": 0.58, "relaxed_force_constant_N_per_m": 206, "ligand's_intrinsic_charge_e": -0.04}, {"ligand": "CO", "count": 2, "distances_Å": {"Mo–C": 1.963}, "bond_order": 1.03, "relaxed_force_constant_N_per_m": 302, "ligand's_intrinsic_charge_e": -0.06}, {"ligand": "CO", "count": 1, "distances_Å": {"Mo–C": 1.976}, "bond_order": 1.03, "relaxed_force_constant_N_per_m": 277, "ligand's_intrinsic_charge_e": -0.06}], "angles_degrees": {"C–Mo–C": [80, 104], "C–Mo–Cp": [124, 126], "C–Mo–H": [64, 65, 120], "Cp–Mo–H": [117]}, "centre's_charge_e": {"intrinsic": 0.47, "Bader": 1.33}, "dipole_moment_D": 4.08, "highest_filled_level_eV": -6.6, "orbital_gap_eV": 5.54, "zero_point_energy_kJ_per_mol": 308.8, "entropy_at_298_K_J_per_mol_K": 453, "strongest_harmonic_infrared_bands_[cm⁻¹,km/mol]": [[598, 46], [691, 48], [827, 51], [2051, 2179], [2126, 740]], "atoms_Å": "Mo 0.000 0.000 0.000; C 1.655 1.348 0.942; C 0.992 0.700 2.018; C 1.233 -0.688 1.913; C 2.035 -0.909 0.769; C 2.297 0.348 0.166; H 1.689 2.411 0.764; H 0.416 1.184 2.790; H 0.863 -1.447 2.584; H 2.391 -1.866 0.421; H 2.902 0.514 -0.711; H 0.048 -1.159 -1.243; C -0.200 0.723 -1.814; O -0.280 1.140 -2.878; C -1.625 1.097 0.245; O -2.571 1.728 0.379; C -1.356 -1.423 0.094; O -2.114 -2.279 0.153"}}, {"species": "C2H6", "name": "ethane", "formula": "C2H6", "smiles": "CC", "spin": "singlet"}], "run_times": ["search over shapes, conformers and spins, with the learned potential OrbMol-v2, 4 runs (2 to 24 atoms): 10 to 305 s each on 4 vCPUs (AMD EPYC, Intel Xeon).", "PBE0-D3(BJ) relaxations and vibrations, in the DFT code (24 atoms): 1,159 s on 16 vCPUs (AMD EPYC).", "single points in four functionals, with PBE0's charges and bond orders, in the DFT code, 2 runs (24 to 26 atoms): 148 to 380 s each on 16 vCPUs (AMD EPYC).", "PBE0-D3(BJ) relaxations and vibrations, in the DFT code, 2 runs (2 to 8 atoms): 3 to 12 s each on 4 vCPUs (AMD EPYC).", "single points in four functionals, with PBE0's charges and bond orders, in the DFT code, 2 runs (2 to 8 atoms): 10 to 19 s each on 4 vCPUs (AMD EPYC).", "PBE0-D3(BJ) relaxations and vibrations, in the DFT code (18 atoms): 489 s on 8 vCPUs (AMD EPYC).", "single points in four functionals, with PBE0's charges and bond orders, in the DFT code (18 atoms): 162 s on 8 vCPUs (AMD EPYC).", "PBE0 single points without and with spin–orbit coupling, in the DFT code, 3 runs (18 to 26 atoms): 15 to 24 s each on 8 vCPUs (AMD EPYC).", "CCSD(T) in a triple-zeta basis, and MP2 in a quadruple-zeta one, in the DFT code, 2 runs (24 to 26 atoms): 54 to 65 s each on one H200.", "PBE0 single points without and with spin–orbit coupling, in the DFT code, 2 runs (2 to 8 atoms): 3 to 5 s each on 4 vCPUs (AMD EPYC).", "CCSD(T) in a triple-zeta basis, and MP2 in a quadruple-zeta one, in the DFT code, 2 runs (2 to 8 atoms): 3 to 8 s each on 4 vCPUs (AMD EPYC).", "CCSD(T) in a triple-zeta basis, and MP2 in a quadruple-zeta one, in the DFT code (18 atoms): 23 s on one H100.", "search for the saddle point, with the learned potential OrbMol-v2 (26 atoms): 426 s on 4 vCPUs (Intel Xeon).", "PBE0-D3(BJ) saddle search and vibrations, in the DFT code (26 atoms): 545 s on 16 vCPUs (AMD EPYC)."]}